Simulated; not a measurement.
{"formula": "YAgHg2F8", "space_group": "I422", "property": "orbital make-up of the electronic states", "method": {"name": "r²SCAN, with Löwdin's projections of the states", "program": "our DFT code", "known_error": "In our tests on 61 crystals, our DFT code and VASP agreed within 0.05 eV on a centre and 1 point on a share nine times in ten, but another choice of orbitals often changes a share by 10 to 60% of itself, and typically moves a centre by 0.1 eV, or by 0.3 for an early metal's d and 0.7 for a metal's p."}, "notes": ["Our DFT code projects the states on free atoms' orbitals, made orthogonal by Löwdin's method, and our own script averages over energy, so counts and shares are approximate.", "A shell's centre is the mean energy of the middle 80% of its filled states, over all its element's atoms, and its marks are the means around their 10% and 90% points. Its count includes its share of the bonds, so a formally empty shell has one too.", "What a shell has below the lowest energy that is counted, as in the 2s bands of N, O and F, is left out, so its count can be short.", "Energies are from the valence-band top, and states are counted down to −12 eV, or −17 for Hg 5d. A shell may have gaps between its marks, so its centre is a mean and needn't be a level. Weight in a distant band can pull a mark far out, and the centre too.", "The shares of the highest filled and the lowest empty state are means over any states that are degenerate with them. Those within 0.3 eV can differ, since a flatter band nearby can outweigh that state.", "The d shell of Y is wide enough to take in part of the neighbours' states, so its weight in the filled states can be too high.", "These states are calculated without spin–orbit coupling, which would split Hg 5d.", "The remaining notes are on the crystal's structure and ground state.", "r²SCAN puts Cu's and Ag's filled d levels too high, so such a compound's gap is typically 1 to 2 eV too narrow, and can close.", "With spin–orbit coupling a gap in r²SCAN is usually too narrow, so it needn't be nearer the real one than the gap without."], "caution": "Some of these results are doubtful; see the notes after them.", "values": {"filled_shells": {"Ag 4d": {"electrons_per_atom": 10.0, "centre_eV": -0.41, "lower_mark_eV": -2.0, "upper_mark_eV": -0.1}, "Y 4d": {"electrons_per_atom": 0.9, "centre_eV": -4.71, "lower_mark_eV": -6.4, "upper_mark_eV": -3.0}, "Hg 5d": {"electrons_per_atom": 9.9, "centre_eV": -5.24, "lower_mark_eV": -6.5, "upper_mark_eV": -2.7}, "F 2p": {"electrons_per_atom": 5.7, "centre_eV": -4.01, "lower_mark_eV": -6.0, "upper_mark_eV": -2.4}}, "shares_within_0.3_eV_of_the_valence_band_top_percent": {"Ag 4d": 86, "F 2p": 13, "the rest": 1}, "shares_within_0.3_eV_of_the_conduction_band_bottom_percent": {"F 2p": 12, "Hg 5d": 1, "the rest": 86}, "shares_of_the_highest_filled_state_percent": {"Ag 4d": 83, "F 2p": 16}, "shares_of_the_lowest_empty_state_percent": {"F 2p": 10, "Hg 5d": 1, "the rest": 88}}, "structure": {"cell": {"a": 5.611, "c": 10.94}, "sites": [["Ag", "2a", 0, 0, 0], ["Y", "2b", 0, 0, 0.5], ["Hg", "4d", 0, 0.5, 0.25], ["F", "16k", 0.2115, 0.2537, 0.6224]], "relaxed_in": "r²SCAN", "starting_structure": "a calculated one, made by putting other elements into a structure from the Materials Project or the Crystallography Open Database and relaxing it with the learned potential PET-OMat"}, "ground_state": {"method": "r²SCAN", "program": "our DFT code", "energy_above_hull_meV_per_atom": 24, "magnetic_order": "none"}, "notes_on_the_results": {"notes": ["The rest of the states lies in shells that aren't named, such as most elements' outer s, or in no orbital, as between the atoms. At the conduction-band bottom it is so large that the named shells are a poor description. Most metals' empty p shells aren't projected on, so their neighbours' counts and shares take in part of that weight."]}, "run_times": {"this_property": ["Our DFT code, r²SCAN single point with density of states (12 atoms, 5×5×5 k-mesh, 11×11×11 k-mesh for the density of states): 45 s on 16 vCPUs (Intel Xeon)."]}}